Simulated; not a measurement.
{"formula": "Hf5VSi4", "space_group": "P4/m", "property": "electric field gradients and quadrupole couplings", "method": {"name": "r²SCAN", "program": "dft", "known_error": "In our tests on 74 crystals, none a known magnet or with a U, 83 quadrupole couplings lay typically 10% from the measured ones, but small ones can be far off, and in four salts with nearly degenerate d orbitals Fe's Mössbauer splittings were mostly 1.6 to 3 times too large."}, "notes": ["The gradients are for atoms at rest. Vzz is the tensor's principal value of largest size. A coupling is the size of eQVzz/h, for the isotope's tabulated quadrupole moment Q (Stone, IAEA, INDC(NDS)-0833, 2021). A site's number counts its element's sites in the structure's order.", "Spin–orbit coupling is left out, which can move the gradients at and beside Hf. In our tests it moved some heavy elements' by next to nothing, and Bi's in Bi₂Se₃ by over half.", "The gradients are those of the magnetic state, whose order, uneven filling of the orbitals or slight distortion can give a site a gradient or an asymmetry that the structure's symmetry forbids. Where it makes a site's atoms differ, the largest is given. An NQR line leaves out the hyperfine field of that order, which would split it.", "The remaining notes are on the crystal's structure and ground state.", "r²SCAN can give a metal moments that are too large, or that the real one lacks, and can choose the wrong order."], "caution": "Some of these results are doubtful; see the notes after them.", "values": {"sites": {"Hf1": {"Vzz_1e21_V_per_m2": 4.06, "asymmetry": 0.0, "isotope": "177Hf", "quadrupole_coupling_size_MHz": 331, "highest_NQR_line_MHz": 70.9}, "Hf2": {"Vzz_1e21_V_per_m2": -6.53, "asymmetry": 0.08, "isotope": "177Hf", "quadrupole_coupling_size_MHz": 532, "highest_NQR_line_MHz": 114}, "V": {"Vzz_1e21_V_per_m2": -0.53, "asymmetry": 0.0, "Vzz_axis": "along c", "isotope": "51V", "quadrupole_coupling_size_MHz": 0.671, "highest_NQR_line_MHz": 0.144}, "Si": {"Vzz_1e21_V_per_m2": 2.25, "asymmetry": 0.0}}}, "structure": {"cell": {"a": 6.828, "c": 3.704}, "sites": [["Hf", "1a", 0, 0, 0], ["Hf", "4k", 0.1783, 0.3305, 0.5], ["V", "1c", 0.5, 0.5, 0], ["Si", "4j", 0.1282, 0.6232, 0]], "relaxed_in": "r²SCAN", "starting_structure": "a calculated one, made by putting other elements into a structure from the Materials Project or the Crystallography Open Database and relaxing it with the learned potential PET-OMat"}, "ground_state": {"method": "r²SCAN", "program": "dft", "energy_above_hull_meV_per_atom": 30, "magnetic_order": "antiferromagnetic"}, "notes_on_the_results": {"notes": ["By Löwdin's projections, V's d orbitals hold 3.84 electrons, and dxy + dx²−y² − (dxz + dyz)/2 − dz² is 0.00, with z along the axis of Vzz. These counts move charge from anions to cations, so they compare only between sites with like neighbours, and to about 0.03 electron. A positive imbalance makes Vzz more positive, but uneven p orbitals, which aren't counted, often outweigh it.", "At Hf1, Hf2 and Si, a coarser mesh of k-points may change the gradient by up to a quarter, or by 0.04 × 10²¹ V/m² where it is small."]}, "run_times": {"this_property": ["r²SCAN single point with electric field gradients, 2 runs (20 atoms, spin-polarised): 40 s (256 k-points) and 86 s (640 k-points) on 16 vCPUs (AMD EPYC).", "r²SCAN single point (20 atoms, 256 k-points, spin-polarised): 55 s on 16 vCPUs (AMD EPYC).", "Together these used 48 vCPU-minutes."]}}